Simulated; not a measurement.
{"formula": "Sr2Sb2O2Se3", "space_group": "C2/m", "property": "infrared spectrum", "method": {"name": "r²SCAN, from the harmonic vibrations at Γ and the Born charges", "program": "dft", "known_error": "In our tests of r²SCAN on 200 measured infrared and Raman lines of 41 crystals, half of the frequencies were within 1.6% and nine in ten within 7%, soft ones worst, but no intensity was compared with a measurement."}, "notes": ["By symmetry, the optical modes are 8Ag + 4Bg, seen in Raman spectra alone; and 4Au + 8Bu, seen in infrared spectra alone.", "Only a few kinds of bond are examined in naming a mode's motion, so it may also stretch others.", "The lines are at their harmonic, transverse frequencies, and a negative one is imaginary. Stability away from Γ wasn't calculated. Intensities are areas, averaged over directions and for a mole of the formula as it's written. A relative one has the largest as 100, and is null where symmetry forbids the line. Brackets give the direction of the field that is absorbed. Only the main shares of the kinetic energy are given.", "The values leave out spin–orbit coupling.", "The remaining notes are on the crystal's structure and ground state.", "A measured crystal that otherwise matches it is reported with a distortion to a lower symmetry, which the calculated one lacks."], "caution": "Some of these results are doubtful; see the notes after them.", "values": {"infrared_active_lines": 12, "strongest_line_cm-1": null, "as_calculated_for_the_unstable_structure": {"strongest_line_cm-1": null, "its_intensity_km_per_mol": null, "total_intensity_km_per_mol": 5921, "highest_polar_longitudinal_frequency_cm-1": 634, "lines": [{"frequency_cm-1": -20, "symmetry": "Au (∥ b)", "relative_intensity": 100, "raman_active": false, "kinetic_energy": "Se 50%, Sb 50%", "motion": "stretches Sb–Se"}, {"frequency_cm-1": 59, "symmetry": "Bu (⊥ b)", "relative_intensity": 15, "raman_active": false, "kinetic_energy": "Se 75%, Sr 21%"}, {"frequency_cm-1": 61, "symmetry": "Bg", "relative_intensity": null, "raman_active": true, "kinetic_energy": "Sb 74%", "motion": "shifts SbO groups"}, {"frequency_cm-1": 81, "symmetry": "Ag", "relative_intensity": null, "raman_active": true, "kinetic_energy": "Se 63%, Sb 23%"}, {"frequency_cm-1": 82, "symmetry": "Ag", "relative_intensity": null, "raman_active": true, "kinetic_energy": "Se 43%, Sb 31%, Sr 26%"}, {"frequency_cm-1": 91, "symmetry": "Au (∥ b)", "relative_intensity": 3, "raman_active": false, "kinetic_energy": "Sr 68%, Se 15%"}, {"frequency_cm-1": 95, "symmetry": "Bg", "relative_intensity": null, "raman_active": true, "kinetic_energy": "Se 85%", "motion": "stretches Sb–Se"}, {"frequency_cm-1": 107, "symmetry": "Bu (⊥ b)", "relative_intensity": 10, "raman_active": false, "kinetic_energy": "Se 52%, Sr 42%"}, {"frequency_cm-1": 109, "symmetry": "Bg", "relative_intensity": null, "raman_active": true, "kinetic_energy": "Sr 84%"}, {"frequency_cm-1": 111, "symmetry": "Ag", "relative_intensity": null, "raman_active": true, "kinetic_energy": "Sb 57%, Sr 24%", "motion": "shifts SbO groups"}, {"frequency_cm-1": 120, "symmetry": "Bu (⊥ b)", "relative_intensity": 7, "raman_active": false, "kinetic_energy": "Se 70%, Sr 19%"}, {"frequency_cm-1": 126, "symmetry": "Bu (⊥ b)", "relative_intensity": 30, "raman_active": false, "kinetic_energy": "Sb 54%, Se 27%, Sr 18%", "motion": "stretches Sb–Se"}, {"frequency_cm-1": 128, "symmetry": "Ag", "relative_intensity": null, "raman_active": true, "kinetic_energy": "Sr 63%, Se 31%"}, {"frequency_cm-1": 134, "symmetry": "Au (∥ b)", "relative_intensity": 0, "raman_active": false, "kinetic_energy": "Se 99%", "motion": "stretches Sb–Se"}, {"frequency_cm-1": 153, "symmetry": "Bu (⊥ b)", "relative_intensity": 1, "raman_active": false, "kinetic_energy": "Se 95%", "motion": "stretches Sb–Se"}, {"frequency_cm-1": 160, "symmetry": "Ag", "relative_intensity": null, "raman_active": true, "kinetic_energy": "Sr 59%, Sb 28%"}, {"frequency_cm-1": 172, "symmetry": "Bu (⊥ b)", "relative_intensity": 5, "raman_active": false, "kinetic_energy": "Sb 47%, Sr 43%"}, {"frequency_cm-1": 184, "symmetry": "Ag", "relative_intensity": null, "raman_active": true, "kinetic_energy": "Sb 42%, Se 39%, Sr 19%", "motion": "stretches Sb–Se"}, {"frequency_cm-1": 311, "symmetry": "Ag", "relative_intensity": null, "raman_active": true, "kinetic_energy": "O 95%", "motion": "turns SbO groups"}, {"frequency_cm-1": 314, "symmetry": "Bu (⊥ b)", "relative_intensity": 25, "raman_active": false, "kinetic_energy": "O 91%", "motion": "turns SbO groups"}, {"frequency_cm-1": 316, "symmetry": "Au (∥ b)", "relative_intensity": 36, "raman_active": false, "kinetic_energy": "O 93%", "motion": "turns SbO groups"}, {"frequency_cm-1": 333, "symmetry": "Bg", "relative_intensity": null, "raman_active": true, "kinetic_energy": "O 96%", "motion": "turns SbO groups"}, {"frequency_cm-1": 581, "symmetry": "Bu (⊥ b)", "relative_intensity": 61, "raman_active": false, "kinetic_energy": "O 91%", "motion": "stretches Sb–O"}, {"frequency_cm-1": 622, "symmetry": "Ag", "relative_intensity": null, "raman_active": true, "kinetic_energy": "O 91%", "motion": "stretches Sb–O"}]}}, "structure": {"cell": {"a": 13.394, "b": 4.036, "c": 9.561, "beta": 123.43}, "sites": [["Sr", "4i", 0.1021, 0, 0.3938], ["Sb", "4i", 0.3082, 0, 0.8553], ["O", "4i", 0.3137, 0, 0.6547], ["Se", "2a", 0, 0, 0], ["Se", "4i", 0.3686, 0, 0.2966]], "relaxed_in": "r²SCAN", "starting_structure": "a calculated one from the Alexandria database"}, "ground_state": {"method": "r²SCAN", "program": "dft", "energy_above_hull_meV_per_atom": 0, "magnetic_order": "none"}, "notes_on_the_results": {"notes": ["The mode at 20i cm⁻¹ would give the strongest line if its frequency were real. No line or strength counts as a value, since the structure is unstable.", "The Born charges, as means over directions and each element's atoms, are 2.93 for Sr, 4.79 for Sb, −2.43 for O and −3.53 for Se. A line's dipole needn't follow from the mean Born charges, since their principal values run from 2.17 to 7.58 for Sb, from −3.12 to −1.85 for O and from −5.49 to −1.20 for Se.", "An imaginary frequency means that in r²SCAN the crystal would distort along that vibration. Moving the atoms along the vibration at 20i cm⁻¹ would lower the space group to C2.", "The remaining notes are on the crystal's structure and ground state.", "Without spin–orbit coupling, a narrow gap in r²SCAN of a compound of Sb, Te, Hg or Tl can be too wide as well as too narrow."]}, "run_times": {"this_property": ["r²SCAN DFPT Γ-point phonons, permittivity and Born charges with their ground state (9 atoms, 108 k-points, 375-point k-mesh for the density and further k-points of its own for the field's response): 7.3 min on 16 vCPUs (Intel Xeon).", "r²SCAN DFPT Γ-point phonons with their ground state (9 atoms, 432 k-points): 4.2 min on 16 vCPUs (Intel Xeon).", "Together these used 3.1 vCPU-hours."]}}